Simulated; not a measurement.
{"subject": "Diffusion of one In adatom on Au(100)", "series": ["Adatoms on Au(100), in which the adatom changes", "In adatoms on metals' fcc (100) faces, in which the substrate's metal changes"], "substrate": "The cell has Au₈₀ and one adatom, in 11.60 × 11.60 Å at 90°, and is 23.7 Å high. It was cut from the fcc crystal (a = 4.101 Å in r²SCAN+rVV10), with close-packed rows along x, and its lowest 32 atoms are held. The clean slab was relaxed in each semilocal method, also from one random shake, which found nothing lower by over 0.02 eV. No other reconstruction was tried, whatever the real face does.", "method": {"r²SCAN+rVV10": "Plane-wave PAW in the DFT code, with a cutoff of 450 eV (the middle of a smooth one), 3 × 3 k-points centred on Γ, Gaussian smearing of 0.15 eV extrapolated to zero, and a dipole correction. Sites and saddles were run without spin, unless a test of each found a lower magnetic state. Each site and saddle is converged to 0.03 eV/Å on DFT's own forces, and each saddle's DFT curvature along its path is negative or nearly zero, unless a doubt says otherwise. Forces had an SCF tolerance of 1e-6 eV an atom, which is looser than the default. Each energy had the default, and the program's search for lower electronic states.", "PBEsol": "Converged in the same way at its own lattice constant (-0.4%), with a cutoff of 420 eV. Its points began at r²SCAN+rVV10's, and it had no search of its own for other sites or paths.", "RPBE": "Converged in the same way at its own lattice constant (+2.4%), with a cutoff of 420 eV. Its points began at r²SCAN+rVV10's, and it had no search of its own for other sites or paths.", "search": "The learned potential PET-MAD-S v1.6.0, corrected to this case's 15 r²SCAN+rVV10 points, proposed the structures. From 5 unlike places it found 1 site and traced 1 path between sites, and 2 exchanges with one surface atom, of which DFT followed the lowest if it came within about 0.6 eV of the hops. Every energy here is DFT's, but which sites a saddle joins, and the stability of each point in other directions, rest on that corrected potential.", "left_out": "The energies have no zero-point or thermal part, and no spin–orbit coupling. The cell is neutral, and the surface has no defects but those named."}, "known_errors": ["Against 87 measured barriers on flat faces, mostly of metals, r²SCAN+rVV10's median error is 26% (0.08 eV), more often too high than too low, which misses our mark of 20%. Between cases that share an adatom or a substrate and differ by over 0.1 eV, it has the right order in 169 of 186 pairs, with a mean error of 47% of the mean difference. The measurements have errors too, and those of different laboratories sometimes differ severalfold. On the 67 that all three have, the median errors are 25% in r²SCAN+rVV10, 26% in PBEsol and 19% in RPBE.", "Against 26 measured adsorption energies of metal atoms, nearly all on metals, r²SCAN+rVV10's median error is 26% (0.53 eV; always guessing the measured median gives 15%), and it binds too strongly in 21. That misses our mark of 10%.", "A harder search from other starts, begun on another potential, was made for 24 random cases of this sort. It changed none of 31 barriers by over 0.03 eV, and 2 more had a value in only one of the searches. Rearranged structures are only met by chance, and it met one over 0.1 eV below the usual search's lowest in 1 of those cases. In one its lowest site was 1.6 eV (20%) higher.", "In 15 random cases on flat metals, two more layers with a finer k-mesh and more vacuum changed barriers by a mean of 0.01 eV (2% of their mean size) and at most 0.03 eV, and adsorption energies by a mean of 0.04 eV (1% or less of their mean size) and at most 0.14 eV. In 1 case the larger cell gave no barrier. In one more the two cells' lowest sites were unlike structures, 2.8 eV apart.", "In 11 random cases on flat metals, a wider cell changed barriers by a mean of 0.01 eV (3% of their mean size) and at most 0.07 eV, and adsorption energies by a mean of 0.04 eV (1% of their mean size) and at most 0.11 eV. In one more the two cells' lowest sites were unlike structures, 1.1 eV apart."], "meanings": "An adsorption energy is from the clean slab and the free atom, and is negative where the atom binds. A barrier for hopping is the highest saddle on the lowest route that was found from the adatom's lowest site to a copy of it, less that site's energy. A structure counts as rearranged, and not as a site, if an atom of the slab has left its place, or if the adatom lies over 2 Å below where it would touch the slab from above (by covalent radii).", "energies_eV": {"barrier for hopping, in the easiest direction": {"r²SCAN+rVV10": 0.426, "PBEsol": 0.461, "RPBE": 0.276}, "adsorption energy": {"r²SCAN+rVV10": -3.516, "PBEsol": -3.531, "RPBE": -2.619}}, "not_found": ["The barrier for exchange with a surface atom isn't given in r²SCAN+rVV10, PBEsol and RPBE, as r²SCAN+rVV10's lowest route ends halfway, with the two atoms sharing one place, and the rest of the way may be far higher. That route's top lies 0.28, 0.34 and 0.20 eV above the site.", "The energy after an exchange from the adatom's lowest site isn't given in r²SCAN+rVV10, as that exchange was followed only halfway."], "agreement_between_methods": ["The barrier for hopping spans 0.185 eV among these 3 methods, or 48% of their mean size.", "The adsorption energy spans 0.912 eV among these 3 methods, or 28% of their mean size.", "They agree on the sign of each energy that more than one of them gives."], "rates_per_second": {"about": "At 25, 100, 250 and 400 °C, for crossing one copy of that saddle from the site that its barrier counts from, by transition-state theory with no tunnelling or recrossing. Every method takes r²SCAN+rVV10's prefactors, which treat the adatom alone, on a held slab, as a quantum harmonic oscillator. The prefactors haven't been checked against measurements, and an error of 0.1 eV in a barrier changes a rate 49-fold at 25 °C and 5.6-fold at 400 °C.", "hopping, in the easiest direction": {"prefactor": "2.6e12, 2.6e12, 2.6e12, 2.6e12 (from vibrations of 2.5, 2.5 and 3.0 THz at the site, and 2.2 and 3.4 THz across the saddle)", "r²SCAN+rVV10": "1.7e5, 4.7e6, 2.1e8, 1.7e9", "PBEsol": "4.3e4, 1.6e6, 9.5e7, 9.3e8", "RPBE": "5.7e7, 4.9e8, 5.8e9, 2.3e10", "fastest_over_slowest": "1.3e3, 3.2e2, 61, 24"}}, "routes_in_r²SCAN+rVV10": {"barrier for hopping, in the easiest direction": "Routes of this height span the whole plane. On the corrected potential one of them has 1 move, of 2.9 Å, and advances by (0.0, -2.9) Å."}, "sites_and_saddles_in_r²SCAN+rVV10": {"lowest site": {"place": "a fourfold hollow", "nearest_neighbours_A": "4 Au at 2.78", "height_over_the_clean_slab's_outermost_atom_A": 1.8, "most_displaced_atom_of_the_slab": "Au, by 0.11 Å", "adatom's_Bader_charge_e": 0.61, "adatom's_Hirshfeld_moment_muB": 0.0, "change_in_the_work_function_eV": -0.25, "atoms_around_the_adatom_A": "In 0.00 0.00 0.00; Au -1.52 1.52 -1.76; Au 1.52 1.52 -1.76; Au 1.52 -1.52 -1.76; Au -1.52 -1.52 -1.76; Au 0.00 0.00 -3.82"}, "saddle of the hop": {"energy_over_the_lowest_site_eV": 0.426, "place": "a bridge", "nearest_neighbours_A": "2 Au at 2.71", "height_over_the_clean_slab's_outermost_atom_A": 2.22, "most_displaced_atom_of_the_slab": "Au, by 0.12 Å", "adatom's_Bader_charge_e": 0.6, "adatom's_Hirshfeld_moment_muB": 0.0, "change_in_the_work_function_eV": -0.41, "adatom's_rough_share_of_the_motion_along_the_path": 0.96, "atoms_around_the_adatom_A": "In 0.00 0.00 0.00; Au 1.57 0.00 -2.21; Au -1.57 0.00 -2.21; Au -1.46 -2.88 -2.21; Au -1.46 2.88 -2.21; Au 1.45 -2.88 -2.21; Au 1.45 2.88 -2.21"}, "saddle of the exchange, whose barrier isn't given": {"energy_over_the_lowest_site_eV": 0.283, "nearest_neighbours_A": "1 Au at 2.66, 2 Au at 2.70, 1 Au at 2.86", "height_over_the_clean_slab's_outermost_atom_A": 1.46, "most_displaced_atom_of_the_slab": "Au, by 1.25 Å, with its neighbours 2 Au at 2.66, 1 In at 2.66, 1 Au at 2.88, 1 Au at 3.09 Å", "adatom's_Bader_charge_e": 0.68, "adatom's_Hirshfeld_moment_muB": 0.0, "change_in_the_work_function_eV": -0.18, "adatom's_rough_share_of_the_motion_along_the_path": 0.23, "atoms_around_the_adatom_A": "In 0.00 0.00 0.00; Au -1.81 -1.81 -0.71; Au -1.26 1.90 -1.45; Au 1.90 -1.26 -1.45; Au 1.76 1.76 -1.41; Au 0.28 0.28 -3.42"}, "halfway structure of the exchange": {"energy_over_the_lowest_site_eV": 0.225, "nearest_neighbours_A": "1 Au at 2.64, 2 Au at 2.69", "height_over_the_clean_slab's_outermost_atom_A": 1.08, "most_displaced_atom_of_the_slab": "Au, by 2.12 Å, with its neighbours 1 In at 2.64, 2 Au at 2.67, 1 Au at 2.77 Å", "adatom's_Bader_charge_e": 0.77, "adatom's_Hirshfeld_moment_muB": 0.0, "change_in_the_work_function_eV": -0.14, "atoms_around_the_adatom_A": "In 0.00 0.00 0.00; Au -1.86 -1.86 0.24; Au 2.34 -0.77 -1.08; Au -0.78 2.34 -1.08; Au 0.70 0.70 -3.05; Au 2.17 2.17 -1.07; Au -2.12 0.74 -3.06; Au 0.75 -2.12 -3.06; Au -0.52 -3.74 -1.09; Au -3.74 -0.52 -1.09"}}, "clean_surface": {"work_function_eV": {"r²SCAN+rVV10": 5.12, "PBEsol": 5.16, "RPBE": 4.89}, "top_layer's_d_band_centre_from_the_Fermi_level_eV": {"r²SCAN+rVV10": {"Au": -3.55}}}, "free_atom": {"moment_muB": {"r²SCAN+rVV10": 1.0, "PBEsol": 1.0, "RPBE": 1.0}}, "run_times": ["r²SCAN+rVV10 relaxation of a bulk metal in the DFT code (1 atoms): 8 s on 8 vCPUs (AMD EPYC).", "r²SCAN+rVV10 relaxation of a clean slab (80 atoms): 464 s on 16 vCPUs (AMD EPYC).", "search for sites and paths on the learned potential PET-MAD-S v1.6.0 (81 atoms): 179 s on 8 vCPUs (AMD EPYC).", "r²SCAN+rVV10 single points that steer the search in the DFT code, 3 runs (81 atoms): 12 to 21 s each on one H100.", "search for sites and paths on the learned potential PET-MAD-S v1.6.0, corrected to the DFT points so far, 3 runs (81 atoms): 203 to 240 s each on 8 vCPUs (AMD EPYC, Intel Xeon).", "r²SCAN+rVV10 points that settle a minimum, and its search for lower states, in the DFT code, 2 runs (81 atoms): 39 to 43 s each on one H100.", "r²SCAN+rVV10 points that settle a saddle, and its search for lower states, in the DFT code, 2 runs (81 atoms): 44 to 53 s each on one H100.", "r²SCAN+rVV10 single point of a clean slab, with the search for lower states, in the DFT code (80 atoms): 709 s on 16 vCPUs (Intel Xeon).", "r²SCAN+rVV10 states of a free atom in the DFT code (1 atoms): 169 s on 8 vCPUs (AMD EPYC).", "r²SCAN+rVV10 single points for the adatom's vibrations in the DFT code, 2 runs (81 atoms): 25 to 33 s each on one H100.", "PBEsol relaxation of a bulk metal in the DFT code (1 atoms): 7 s on 8 vCPUs (AMD EPYC).", "PBEsol relaxation of a clean slab, 2 runs (80 atoms): 29 to 380 s each on 16 vCPUs (AMD EPYC, Intel Xeon).", "PBEsol single point of a clean slab, with the search for lower states, in the DFT code (80 atoms): 315 s on 16 vCPUs (Intel Xeon).", "PBEsol states of a free atom in the DFT code (1 atoms): 49 s on 8 vCPUs (AMD EPYC).", "PBEsol points that settle a minimum, and its search for lower states, in the DFT code (81 atoms): 27 s on one H100.", "PBEsol points that settle a saddle, and its search for lower states, in the DFT code, 2 runs (81 atoms): 33 to 34 s each on one H100.", "RPBE relaxation of a bulk metal in the DFT code (1 atoms): 7 s on 8 vCPUs (AMD EPYC).", "RPBE relaxation of a clean slab, 2 runs (80 atoms): 28 to 1,158 s each on 16 vCPUs (AMD EPYC, Intel Xeon).", "RPBE single point of a clean slab, with the search for lower states, in the DFT code (80 atoms): 595 s on 16 vCPUs (Intel Xeon).", "RPBE states of a free atom in the DFT code (1 atoms): 86 s on 8 vCPUs (AMD EPYC).", "RPBE points that settle a minimum, and its search for lower states, in the DFT code (81 atoms): 42 s on one H100.", "RPBE points that settle a saddle, and its search for lower states, in the DFT code, 2 runs (81 atoms): 32 to 48 s each on one H100."]}